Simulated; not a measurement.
{"formula": "Na3Mn2SbO6", "space_group": "C2/m", "property": "effective masses", "method": {"name": "r²SCAN+U without spin–orbit coupling or phonons, as the bare bands' conductivity masses, averaged over each edge's carriers at 300 K", "program": "The DFT code and BoltzTraP2 26.3.1"}, "notes": ["A carrier's mass is the harmonic mean over directions.", "The distance to the next band is the least at one k-point, among the states within 0.1 eV of the edge.", "The moments are held in their order, which a real crystal may have lost at 300 K. Another order, even of nearly the same energy, can halve or double a heavy mass.", "These masses can depend strongly on the U, and with the same U two codes differed by a quarter in one of our tests. Real carriers in such a crystal may hop as small polarons, which are left out.", "The remaining notes are on the crystal's structure and ground state.", "In our tests on oxides of divalent Mn or Ni, the gap in r²SCAN with a U was mostly too narrow, by up to 1.8 eV.", "r²SCAN+U can choose the wrong magnetic order, or give one to a crystal that really has none."], "caution": "Some of these results are doubtful; see the notes after them.", "values": {"electron_mass_mₑ": 0.4, "electron_masses_by_direction_mₑ": {"at 7° from the normal to the ab plane": 0.43, "across that direction": 0.38}, "electron_density_of_states_mass_mₑ": 0.39, "effective_density_of_conduction_states_at_300_K_per_cm3": 6.1e+18, "conduction_bottom_at": "Γ", "distance_to_the_next_conduction_band_of_its_spin_eV": 2.87, "hole_mass_mₑ": 7.5, "hole_masses_by_direction_mₑ": {"along b": 4.5, "at 11° from the normal to the bc plane": 8.0, "at 11° from c": 19}, "hole_density_of_states_mass_mₑ": 12, "effective_density_of_valence_states_at_300_K_per_cm3": 1.1e+21, "valence_top_at": "Γ", "distance_to_the_next_valence_band_of_its_spin_eV": 0.01}, "structure": {"cell": {"a": 5.502, "b": 9.498, "c": 5.689, "beta": 109.13}, "sites": [["Na", "2a", 0, 0, 0], ["Na", "4g", 0, 0.3285, 0], ["Mn", "4h", 0, 0.1663, 0.5], ["Sb", "2d", 0, 0.5, 0.5], ["O", "4i", 0.2651, 0, 0.7063], ["O", "8j", 0.2224, 0.3471, 0.7102]], "relaxed_in": "r²SCAN+U (U = 1.7 eV on Mn)", "starting_structure": "a measured one from the Crystallography Open Database"}, "ground_state": {"method": "r²SCAN+U", "program": "dft", "energy_above_hull_meV_per_atom": 0, "magnetic_order": "antiferromagnetic"}, "notes_on_the_results": {"on_the_method": {"known_error": "We have no test on magnets or on bands as narrow as its holes', whose masses depend strongly on the functional and the U, and whose real carriers often hop as small polarons."}}, "run_times": {"this_property": ["r²SCAN+U single point with band energies, 6 runs (12 atoms, 256 k-points, spin-polarised): from 13 s (bands at 1 k-point) to 39 s (bands at 320 k-points) on 16 vCPUs (AMD EPYC), summing to 2.6 min.", "BoltzTraP2, band interpolation and Boltzmann transport (12 atoms, 6 bands, 521 irreducible k-points): 6 s on 4 vCPUs (AMD EPYC).", "Together these used 41 vCPU-minutes."]}}